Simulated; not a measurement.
{"formula": "C5H10ClNO", "space_group": "P2_12_12_1", "property": "band gap", "method": {"name": "HSE06, without phonons or spin–orbit coupling, but for the values that name the coupling", "program": "dft", "known_error": "In our tests on crystals of molecules or rare-gas atoms, HSE06's gap was 2 to 4.6 eV narrower than our G₀W₀'s and 3.8 narrower than one measured band gap, though 0.3 above one edge of absorption."}, "notes": ["HSE06's band edges were sought on its k-mesh, at points where the ground state's bands lie at or near their edges, and where its own levels pointed to a narrower gap. So a place that symmetry doesn't fix is usually taken from those bands, and is only rough.", "Coordinates of k are in the reciprocal axes of the conventional cell."], "structure": {"cell": {"a": 6.072, "b": 8.881, "c": 12.12}, "sites": [["C", "4a", 0.0186, 0.0773, 0.0262], ["C", "4a", 0.0053, 0.0826, 0.6828], ["C", "4a", 0.1411, 0.9461, 0.6458], ["C", "4a", 0.1513, 0.8423, 0.1088], ["C", "4a", 0.167, 0.2154, 0.6797], ["H", "4a", -0.0008, 0.6523, 0.0957], ["H", "4a", 0.0344, 0.6722, 0.4229], ["H", "4a", 0.0698, 0.5664, 0.7365], ["H", "4a", 0.0537, 0.8735, 0.5879], ["H", "4a", 0.1049, 0.1209, 0.9538], ["H", "4a", 0.1226, 0.5111, 0.4999], ["H", "4a", 0.1275, 0.6028, 0.8759], ["H", "4a", 0.0986, 0.3186, 0.6452], ["H", "4a", 0.2054, 0.8792, 0.7144], ["H", "4a", 0.2378, 0.2424, 0.7603], ["O", "4a", 0.0112, 0.2652, 0.4297], ["N", "4a", 0.1711, 0.9858, 0.0887], ["Cl", "4a", 0.017, 0.461, 0.1386]], "relaxed_in": "r²SCAN+rVV10", "starting_structure": "a measured one from the Crystallography Open Database"}, "values": {"band_gap_eV": 5.89, "gap_type": "indirect", "valence_top_at": "zone-boundary point k = (0, 0.5, 0.5)", "conduction_bottom_at": "near k = (0.4, 0, 0)", "least_direct_gap_eV": 5.95, "least_direct_gap_at": "near k = (0.4, 0, 0)", "band_gap_with_spin_orbit_eV": 5.88}, "ground_state": {"method": "r²SCAN+rVV10", "program": "dft", "energy_above_hull_meV_per_atom": 140, "band_gap_eV": 4.85, "magnetic_order": "none"}, "notes_on_the_results": {"notes": ["The gap with spin–orbit coupling is HSE06's, less the 0.01 eV that the coupling takes from the gap in r²SCAN on this structure.", "The remaining notes are on the crystal's structure and ground state.", "Its volume ends 6% smaller than in the measured structure from which it began. The calculation leaves out thermal and zero-point expansion."]}, "run_times": {"this_property": ["HSE06 single point with band energies (72 atoms, 12 k-points, bands at 7 k-points): 57 s on 32 vCPUs (Intel Xeon).", "r²SCAN single point, 2 runs (72 atoms): 15 s (16 k-points) and 53 s (60 k-points) on 16 vCPUs (Intel Xeon).", "r²SCAN single point with band energies, 3 runs (72 atoms, 16 k-points): from 11 s (bands at 7 k-points) to 55 s (bands at 55 k-points) on 16 vCPUs, summing to 85 s.", "r²SCAN+SOC single point with band energies (72 atoms, 16 k-points, with a search for the band edges over many further k-points): 3.9 min on 16 vCPUs (Intel Xeon).", "Together these used 2.2 vCPU-hours.", "Of these, the runs added for a study of the band edges with spin–orbit coupling (methods run: r²SCAN, r²SCAN+SOC) used 1.7 vCPU-hours.", "A calculation may also rest on runs that weren't added for it."]}}